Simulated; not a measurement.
{"formula": "Sr2AcCoO5", "space_group": "I4/mcm", "property": "band gap", "method": {"name": "HSE06, without phonons or spin–orbit coupling, but for the values that name the coupling", "program": "dft", "known_error": "In our tests on 44 magnetic insulators of 3d metals, HSE06 missed the measured gap, mostly an edge of absorption, by 0.7 eV on average, and was usually too wide."}, "notes": ["Whether the gap is direct is judged in the zone of the magnetic cell, which is twice as large as the crystal's primitive cell and folds its bands.", "Excitations within a partly filled d shell can absorb light far below this gap.", "That is with the moments along c, and is only an estimate, since a magnet's band edges may be other states in the two methods.", "The remaining notes are on the crystal's structure and ground state.", "r²SCAN+U can choose the wrong magnetic order, or give one to a crystal that really has none."], "values": {"band_gap_eV": 2.7, "gap_type": "direct", "least_direct_gap_eV": 2.7, "band_gap_with_spin_orbit_eV": 2.7, "sizes_of_the_largest_moments_within_atomic_spheres_μB": {"Co": 2.82, "O": 0.2}}, "structure": {"cell": {"a": 6.782, "c": 11.47}, "sites": [["Sr", "8h", 0.17, 0.67, 0], ["Co", "4b", 0, 0.5, 0.25], ["Ac", "4a", 0, 0, 0.25], ["O", "4c", 0, 0, 0], ["O", "16l", 0.1501, 0.6501, 0.3501]], "relaxed_in": "r²SCAN+U (U = 2.3 eV on Co)", "starting_structure": "a calculated one from the Alexandria database"}, "ground_state": {"method": "r²SCAN+U", "program": "dft", "energy_above_hull_meV_per_atom": 35, "band_gap_eV": 1.39, "band_gap_with_spin_orbit_eV": 1.39, "magnetic_order": "antiferromagnetic"}, "notes_on_the_results": {"notes": ["Spin–orbit coupling doesn't change the gap in r²SCAN+U on this structure, and so is taken not to change HSE06's."]}, "run_times": {"this_property": ["HSE06 single point (36 atoms, 8 k-points, spin-polarised): 43 s on 32 vCPUs (Intel Xeon)."]}}